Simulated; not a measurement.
{"formula": "Mg8NiAu2", "space_group": "C2/m", "property": "electric field gradients and quadrupole couplings", "method": {"name": "r²SCAN", "program": "dft", "known_error": "These runs use's own PAW data, which differ from the ground state's."}, "notes": ["The gradients are for atoms at rest. Vzz is the tensor's principal value of largest size. A coupling is the size of eQVzz/h, for the isotope's tabulated quadrupole moment Q (Stone, IAEA, INDC(NDS)-0833, 2021). A site's number counts its element's sites in the structure's order.", "Spin–orbit coupling is left out, which can move the gradients at and beside Au. In our tests it moved some heavy elements' by next to nothing, and Bi's in Bi₂Se₃ by over half."], "caution": "Some of these results are doubtful; see the notes after them.", "structure": {"cell": {"a": 15.228, "b": 4.582, "c": 6.438, "beta": 112.48}, "sites": [["Mg", "4i", 0.1008, 0, 0.4288], ["Mg", "4i", 0.1591, 0, 0.9337], ["Mg", "4i", 0.3096, 0, 0.7342], ["Mg", "4i", 0.4797, 0, 0.2137], ["Ni", "2a", 0, 0, 0], ["Au", "4i", 0.3205, 0, 0.3192]], "relaxed_in": "r²SCAN", "starting_structure": "a calculated one from the Alexandria database"}, "values": {"sites": {"Mg1": {"Vzz_1e21_V_per_m2": 2.34, "asymmetry": 0.38, "isotope": "25Mg", "quadrupole_coupling_size_MHz": 11.2, "highest_NQR_line_MHz": 3.28}, "Mg2": {"Vzz_1e21_V_per_m2": -0.49, "asymmetry": 0.46, "isotope": "25Mg", "quadrupole_coupling_size_MHz": 2.34, "highest_NQR_line_MHz": 0.677}, "Mg3": {"Vzz_1e21_V_per_m2": -0.49, "asymmetry": 0.82, "isotope": "25Mg", "quadrupole_coupling_size_MHz": 2.33, "highest_NQR_line_MHz": 0.636}, "Mg4": {"Vzz_1e21_V_per_m2": 1.15, "asymmetry": 0.49, "isotope": "25Mg", "quadrupole_coupling_size_MHz": 5.55, "highest_NQR_line_MHz": 1.6}, "Ni": {"Vzz_1e21_V_per_m2": null}, "Au": {"Vzz_1e21_V_per_m2": 8.42, "asymmetry": 0.99, "isotope": "197Au", "quadrupole_coupling_size_MHz": 111, "highest_NQR_line_MHz": 64.1}}}, "ground_state": {"method": "r²SCAN", "program": "dft", "energy_above_hull_meV_per_atom": 54, "magnetic_order": "none"}, "notes_on_the_results": {"notes": ["In 10²¹ V/m², Vzz comes out as −1.12 (asymmetry 0.33) at Ni. That isn't given as a value, since it changes much with the k-points.", "At Au, a coarser mesh of k-points changes the gradient by 8%.", "By Löwdin's projections in the DFT code, Au's d orbitals hold 9.83 electrons, and dxy + dx²−y² − (dxz + dyz)/2 − dz² is −0.01, with z along the axis of Vzz. These counts move charge from anions to cations, so they compare only between sites with like neighbours, and to about 0.03 electron. A positive imbalance makes Vzz more positive, but uneven p orbitals, which aren't counted, often outweigh it.", "The gradient at Au is less sure than the known error says. Those of linear gold(I) were 11 to 38% too small, and those of square-planar gold(III) up to 1.9 mm/s off, most of all where the measured one is near zero.", "At Mg1, Mg2, Mg3 and Mg4, a coarser mesh of k-points may change the gradient by up to a quarter, or by 0.04 × 10²¹ V/m² where it is small.", "Where the asymmetry is near 1, Vzz's sign and axis say little."]}, "run_times": {"this_property": ["r²SCAN single point with electric field gradients (11 atoms, 960 k-points): 2.5 min on 4 vCPUs (Intel Xeon).", "r²SCAN single point with electric field gradients on a coarser k-mesh as a check (11 atoms, 480 k-points): 1.8 min on 4 vCPUs (Intel Xeon).", "r²SCAN single point (11 atoms, 480 k-points): 31 s on 16 vCPUs (Intel Xeon).", "Together these used 25 vCPU-minutes."]}}